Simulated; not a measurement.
{"formula": "RhPdGe2", "space_group": "Pmn2_1", "property": "relaxed structure and formation energy", "method": {"name": "r²SCAN", "program": "dft", "known_error": "On alloys and other crystals with few anions or none in our tests, it missed measured formation enthalpies by 0.05 eV per atom and volumes by 1.5% on average. Its competing phases and elements may have used any of our builds. Put on one zero, their energies agreed within 0.13 meV per atom in nine of ten, but about one magnetic run in fifty ended in another state."}, "notes": ["A learned potential took the relaxation's first steps, and DFT finished it. No distortion of lower symmetry was looked for, except any that an order of spins or orbitals brings, so the crystal may be unstable against one.", "The hull is built from a list of measured and predicted phases of these elements, in the same method. Most of those were relaxed by a learned potential and then loosely by DFT, which in a few left the potential's cell as it was.", "In our tests the cohesive energies of 22 transition metals missed by 0.4 eV per atom on average, and a compound carries its elements' errors in proportion.", "The states at the Fermi level are averaged over about 0.1 eV.", "A label such as Ge1 counts that element's sites, in the structure's order.", "The formation energy is relative to fcc Rh, fcc Pd (ferromagnetic in r²SCAN, unlike the real metal; the moments lower that metal by about 10 meV per Pd atom) and diamond Ge."], "values": {"formation_energy_eV_per_atom": -0.505, "energy_above_hull_meV_per_atom": 9, "cohesive_energy_eV_per_atom": 4.83, "band_gap_eV": 0.0, "states_at_fermi_level_per_eV_per_atom": 0.31, "unenhanced_sommerfeld_coefficient_mJ_per_K2_per_mol_of_atoms": 0.74, "density_g_per_cm3": 9.47, "volume_Å3_per_atom": 15.55, "magnetic_order": "none", "dimensions_of_bonding": 3, "is_polar": true, "nearest_neighbours_Å": {"Pd–Ge": 2.44, "Rh–Ge": 2.49}, "neighbours": {"Rh": "6 Ge (3 at 2.49, 2 at 2.58 and 1 at 2.61 Å) and 4 Pd (1 at 2.88, 1 at 2.92 and 2 at 3.02 Å)", "Pd": "6 Ge at 2.44 to 2.61 Å and 4 Rh (1 at 2.88, 1 at 2.92 and 2 at 3.02 Å)", "Ge1": "3 Pd (1 at 2.44 and 2 at 2.53 Å), 3 Rh (2 at 2.58 and 1 at 2.61 Å) and 2 Ge at 2.91 Å", "Ge2": "3 Rh at 2.49 Å, 3 Pd (2 at 2.59 and 1 at 2.61 Å) and 2 Ge at 2.91 Å"}, "shortest_distances_of_other_pairs_Å": {"Rh–Rh": 3.5, "Pd–Pd": 3.5}, "lowest_mixture_of_other_formulas": [{"formula": "Rh3PdGe4", "space_group": "Pm", "share_of_atoms": 0.5, "formation_energy_eV_per_atom": -0.545, "structure_is_from": "OQMD"}, {"formula": "RhPd3Ge4", "space_group": "Pm", "share_of_atoms": 0.5, "formation_energy_eV_per_atom": -0.469, "structure_is_from": "OQMD"}], "energy_above_that_mixture_meV_per_atom": 2}, "structure": {"cell": {"a": 3.504, "b": 5.638, "c": 6.296}, "sites": [["Rh", "2a", 0, 0.2487, 0], ["Pd", "2a", 0, 0.7457, 0.1084], ["Ge", "2a", 0, 0.0574, 0.3782], ["Ge", "2a", 0, 0.5665, 0.7266]], "relaxed_in": "r²SCAN", "before_relaxation": {"source": "a calculated one from the Open Quantum Materials Database", "space_group": "Pmn2_1", "cell": {"a": 3.45, "b": 5.772, "c": 6.405}, "sites": [["Rh", "2a", 0, 0.2494, 0], ["Pd", "2a", 0, 0.7448, 0.1117], ["Ge", "2a", 0, 0.0561, 0.3769], ["Ge", "2a", 0, 0.5673, 0.7327]]}}, "notes_on_the_results": {"notes": ["The crystal lies 9 meV per atom above another structure of this formula, one from OQMD in space group Pmc2_1. That structure has a formation energy of −0.514 eV per atom and 15.6 Å³ per atom, and is listed with 8 atoms in its primitive cell. On its own mesh of k-points, that structure's gap is zero in r²SCAN.", "No lower state came from starting with parallel spins."]}, "run_times": {"relaxation_and_ground_state": ["The learned potential PET-MAD, first guess at the structure, which DFT may not use (8 atoms): 10 s on 4 vCPUs (Intel Xeon).", "r²SCAN single point, 5 runs (8 atoms): from 15 s (240 k-points, light settings) to 38 s (672 k-points) on 4 vCPUs, summing to 1.8 min.", "r²SCAN relaxation, 2 runs (8 atoms, 7 steps): 10 s (320 k-points) and 22 s (672 k-points) on 16 vCPUs (AMD EPYC).", "r²SCAN single point with band energies (8 atoms, 360 k-points, bands at 307 k-points): 13 s on 16 vCPUs (AMD EPYC).", "Together these used 20 vCPU-minutes."]}}